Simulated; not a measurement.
{"formula": "SmZn2Al2", "space_group": "I4/mmm", "property": "optical response and colour of a metal", "method": {"name": "r²SCAN", "program": "our DFT code", "known_error": "In our tests on 21 metals, its reflectance near 633 nm missed the measured one by 4 percentage points in the median, but by 19 to 28 in copper, TiN and AuAl₂, and in an earlier test by 38 in VN."}, "notes": ["The spectrum is that of independent particles, without local fields or spin–orbit coupling. The free electrons' damping isn't calculated, but taken as 0.1 eV. The transitions between bands are smeared by 0.1 eV, and their lifetimes, which would smooth peaks and dips, are left out.", "A reflectance is a flat surface's at normal incidence, and the colour is that of its mirror reflection in daylight. They and ε are means over polarisations. The film is free-standing and has that mean ε, and the sunlight is AM1.5G. The sphere is far smaller than the wavelength, and a value for a range is a mean over photon energy. The dip is the lowest clear local minimum from 390 to 750 nm, and its place is only rough.", "The 4f electrons of Sm are held in the core, so every transition from or to them is missing.", "The lowest plasmon is taken as the first energy at which ε₁ rises through zero with an ε₂ under 2, or under 5 if that zero is sharp. The strongest peak of energy loss can lie far higher. Over 8 eV ε₁ often grazes zero, so the plasmon can be many eV wide, and another zero could have counted. Its energy hasn't been tested against measurement.", "The remaining notes are on the crystal's structure and ground state.", "Sm is calculated as trivalent, with its 4f electrons held in the core, so their moment and levels are left out. Its PAW file is pslibrary's, regenerated with an added f projector that was set by agreement with VASP."], "structure": {"cell": {"a": 4.134, "c": 10.87}, "sites": [["Sm", "2a", 0, 0, 0], ["Zn", "4e", 0, 0, 0.3897], ["Al", "4d", 0, 0.5, 0.25]], "relaxed_in": "r²SCAN", "starting_structure": "a calculated one from the Materials Project"}, "values": {"unscreened_plasma_energy_of_free_electrons_eV": 4.89, "least_unscreened_plasma_energy_over_polarisations_eV": 3.79, "polarisation_of_plasmon_and_onset": "across c", "lowest_plasmon_eV": 13.87, "interband_onset_eV": null, "reflectance_percent": {"450 nm": 59, "550 nm": 55, "633 nm": 57, "650 nm": 57}, "permittivity_at_633_nm": {"ε1": 0.49, "ε2": 25}, "dip_in_reflectance": {"wavelength_nm": 400, "reflectance_percent": 55}, "interband_ε2": {"0.5 eV": 43, "0.75 eV": 26, "1 eV": 25, "1.25 eV": 34, "1.5 eV": 27, "2 eV": 24, "3 eV": 17, "5 eV": 7.1}, "colour_CIELAB": {"L*": 79, "a*": 2, "b*": -2, "C*": 3}, "sunlight_absorbed_by_an_opaque_piece_percent": 40, "daylight_through_a_10_nm_film_percent": 19, "width_of_hyperbolic_range_eV": 0.0, "absorption_of_a_small_sphere_in_water_um2_per_um3": {"400 to 700 nm": 12, "700 to 1350 nm": 4.8}, "mean_interband_ε2_from_800_to_2500_nm": 29}, "ground_state": {"method": "r²SCAN", "program": "our DFT code", "energy_above_hull_meV_per_atom": 0, "magnetic_order_without_4f_moments": "none"}, "notes_on_the_results": {"notes": ["The free electrons' plasma energy is 4.89 eV (5.4 across c and 3.8 along c). The plasmon is given for light polarised across c, where the crystal conducts best. That polarisation's ε₁ first rises through zero at 0.99 eV, but with an ε₂ of 27 that is too damped to count as a plasmon. The lowest zero that is sharp, or has little loss, is the plasmon at 13.87 eV.", "Up to 8 eV, the mean ε₂ of the transitions between bands has a local peak of 33 at 1.3 eV. For light polarised across c, the ε₂ of the transitions between bands is already over 1 at 0.3 eV, the lowest energy that is looked at, so no onset is given. A clear window, in which it stays under 1 just above the plasmon, is looked for only where the plasmon lies under 5 eV.", "At 633 nm, by axis, ε is 0.91 + 26i across c and −0.34 + 22i along c.", "The absorption of a small sphere of it in water has no strong, clear peak between 0.5 and 5 eV, but rises to 61 μm² per μm³ by 5 eV. The sphere's plasmon needs ε₁ near −3.5 and a small ε₂.", "From 1.45 eV to 2.05 eV, ε₁ is negative for one polarisation and positive for another, and that is the widest of several such stretches. But to count as hyperbolic it has to be larger in size than ε₂ in both, and no such range is 0.05 eV wide. Within that stretch it comes nearest at 1.56 eV, where ε is 1.9 + 26i across c and −1.6 + 29i along c."]}, "run_times": {"this_property": ["Our DFT code, r²SCAN single point with independent-particle optics (5 atoms, 800 k-points, 33 empty bands): 3.3 min on 4 vCPUs (AMD EPYC)."]}}